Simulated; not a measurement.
{"formula": "Sr3Rh4Sb4", "space_group": "Immm", "property": "relaxed structure and formation energy", "method": {"name": "r²SCAN", "program": "dft", "known_error": "On compounds other than oxides and halides in our tests, it missed measured formation enthalpies by 0.06 eV per atom and volumes by 1.6% on average. Its competing phases and elements may have used any of our builds. Put on one zero, their energies agreed within 0.13 meV per atom in nine of ten, but about one magnetic run in fifty ended in another state."}, "notes": ["A learned potential took the relaxation's first steps, and DFT finished it. No distortion of lower symmetry was looked for, except any that an order of spins or orbitals brings, so the crystal may be unstable against one.", "The values with spin–orbit coupling rest on a further run, with no atom moved. All the others leave it out.", "The hull is built from a list of measured and predicted phases of these elements, in the same method. Most of those were relaxed by a learned potential and then loosely by DFT, which in a few left the potential's cell as it was.", "In our tests the cohesive energies of 22 transition metals missed by 0.4 eV per atom on average, and a compound carries its elements' errors in proportion.", "The states at the Fermi level are averaged over about 0.1 eV.", "A label such as Sr1 counts that element's sites, in the structure's order.", "The formation energy is relative to fcc Sr (ferromagnetic in r²SCAN, unlike the real metal; the moments lower that metal by about 8 meV per Sr atom), fcc Rh and rhombohedral Sb.", "Our list of phases has no other structure of this formula, so none was compared."], "values": {"formation_energy_eV_per_atom": -0.809, "energy_above_hull_meV_per_atom": 25, "cohesive_energy_eV_per_atom": 4.2, "band_gap_eV": 0.0, "states_at_fermi_level_per_eV_per_atom": 0.57, "unenhanced_sommerfeld_coefficient_mJ_per_K2_per_mol_of_atoms": 1.35, "density_g_per_cm3": 7.2, "volume_Å3_per_atom": 24.36, "magnetic_order": "none", "formation_energy_with_spin_orbit_eV_per_atom": -0.806, "band_gap_with_spin_orbit_eV": 0.0, "states_at_fermi_level_with_spin_orbit_per_eV_per_atom": 0.58, "dimensions_of_bonding": 3, "is_polar": false, "nearest_neighbours_Å": {"Rh–Sb": 2.55, "Sr–Sb": 3.34}, "neighbours": {"Sr1": "8 Sb at 3.49 Å and 4 Rh at 3.53 Å", "Sr2": "6 Sb (2 at 3.34 and 4 at 3.45 Å) and 8 Rh (4 at 3.39, 2 at 3.50 and 2 at 3.59 Å)", "Rh1": "4 Sb (2 at 2.63 and 2 at 2.65 Å), 4 Rh at 3.17 Å and 4 Sr (2 at 3.50 and 2 at 3.59 Å)", "Rh2": "3 Sb (1 at 2.55 and 2 at 2.56 Å) and 6 Sr (4 at 3.39 and 2 at 3.53 Å)", "Sb1": "2 Rh at 2.56 Å (121° apart), 1 Sb at 2.90 Å and 6 Sr (2 at 3.34 and 4 at 3.49 Å)", "Sb2": "5 Rh (1 at 2.55, 2 at 2.63 and 2 at 2.65 Å) and 4 Sr at 3.45 Å"}, "lowest_mixture_of_other_formulas": [{"formula": "SrRhSb", "space_group": "P2_1/c", "share_of_atoms": 0.545, "formation_energy_eV_per_atom": -0.875, "structure_is_from": "Alexandria"}, {"formula": "SrRh2Sb2", "space_group": "P4/nmm", "share_of_atoms": 0.455, "formation_energy_eV_per_atom": -0.785, "structure_is_from": "OQMD"}], "energy_above_that_mixture_meV_per_atom": 25}, "structure": {"cell": {"a": 4.453, "b": 4.52, "c": 26.626}, "sites": [["Sr", "2a", 0, 0, 0], ["Sr", "4j", 0.5, 0, 0.1468], ["Rh", "4i", 0, 0, 0.2485], ["Rh", "4j", 0.5, 0, 0.3983], ["Sb", "4i", 0, 0, 0.4456], ["Sb", "4j", 0.5, 0, 0.3024]], "relaxed_in": "r²SCAN", "before_relaxation": {"source": "a calculated one from the Alexandria database", "space_group": "Immm", "cell": {"a": 4.499, "b": 4.528, "c": 26.772}, "sites": [["Sr", "2a", 0, 0, 0], ["Sr", "4j", 0.5, 0, 0.147], ["Rh", "4i", 0, 0, 0.2488], ["Rh", "4j", 0.5, 0, 0.3989], ["Sb", "4i", 0, 0, 0.4457], ["Sb", "4j", 0.5, 0, 0.3026]]}}, "notes_on_the_results": {"notes": ["The relaxed crystal is itself among the listed phases, one from Alexandria.", "No lower state came from starting with parallel or opposed spins."]}, "run_times": {"relaxation_and_ground_state": ["The learned potential PET-MAD, first guess at the structure, which DFT may not use (11 atoms): 17 s on 4 vCPUs (AMD EPYC).", "r²SCAN single point, 10 runs (11 atoms): from 13 s (120 k-points, light settings) to 37 s (120 k-points, spin-polarised, light settings) on 4 vCPUs (AMD EPYC), summing to 4.1 min.", "r²SCAN single point, 4 runs (22 atoms, spin-polarised, light settings): from 27 s (60 k-points) to 56 s (64 k-points) on 16 vCPUs (AMD EPYC), summing to 2.5 min.", "r²SCAN relaxation, 2 runs (11 atoms): 13 s (144 k-points, 5 steps) and 18 s (324 k-points, 4 steps) on 16 vCPUs (AMD EPYC).", "r²SCAN single point with band energies (11 atoms, 200 k-points, bands at 142 k-points): 20 s on 16 vCPUs (AMD EPYC).", "r²SCAN single point with density of states (11 atoms, 147 k-points, 1,176-point k-mesh for the density of states): 21 s on 16 vCPUs (AMD EPYC).", "r²SCAN+SOC single point with density of states (11 atoms, 147 k-points, 1,176-point k-mesh for the density of states): 57 s on 16 vCPUs (AMD EPYC).", "Together these used 92 vCPU-minutes."]}}